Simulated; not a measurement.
{"formula": "Rb2CoF4", "space_group": "I4/mmm", "property": "effective masses", "method": {"name": "r²SCAN+U without spin–orbit coupling or phonons, as the bare bands' conductivity masses, averaged over each edge's carriers at 300 K", "program": "The DFT code and BoltzTraP2 26.3.1"}, "notes": ["A carrier's mass is the harmonic mean over directions.", "The distance to the next band is the least at one k-point, among the states within 0.1 eV of the edge.", "The masses are averaged over magnetic domains.", "The moments are held in their order, which a real crystal may have lost at 300 K. Another order, even of nearly the same energy, can halve or double a heavy mass.", "Values are capped at 50 mₑ. A heavier mass is only rough, and the interpolation's noise can make it far too light.", "These masses can depend strongly on the U, and with the same U two codes differed by a quarter in one of our tests. Real carriers in such a crystal may hop as small polarons, which are left out.", "The remaining notes are on the crystal's structure and ground state.", "In our tests on five chlorides and bromides, the gap in r²SCAN with a U was up to 1.5 eV too narrow. We have tested no fluoride, whose gap may be several eV too narrow.", "r²SCAN+U can choose the wrong magnetic order, or give one to a crystal that really has none."], "caution": "Some of these results are doubtful; see the notes after them.", "structure": {"cell": {"a": 4.137, "c": 13.717}, "sites": [["Rb", "4e", 0, 0, 0.3539], ["Co", "2a", 0, 0, 0], ["F", "4c", 0, 0.5, 0], ["F", "4e", 0, 0, 0.148]], "relaxed_in": "r²SCAN+U (U = 2.3 eV on Co)", "starting_structure": "a calculated one from the Materials Project"}, "values": {"electron_mass_mₑ": "over 50", "electron_masses_by_direction_mₑ": {"in the ab plane": "over 50", "along c": "over 50"}, "electron_density_of_states_mass_mₑ": 31, "effective_density_of_conduction_states_at_300_K_per_cm3": 4.3e+21, "distance_to_the_next_conduction_band_of_its_spin_eV": 0.69, "hole_mass_mₑ": 26, "hole_masses_by_direction_mₑ": {"in the ab plane": 18, "along c": "over 50"}, "hole_density_of_states_mass_mₑ": 16, "effective_density_of_valence_states_at_300_K_per_cm3": 1.6e+21, "distance_to_the_next_valence_band_of_its_spin_eV": 0.02}, "ground_state": {"method": "r²SCAN+U", "program": "dft", "energy_above_hull_meV_per_atom": 0, "magnetic_order": "antiferromagnetic"}, "notes_on_the_results": {"notes": ["Electrons: 230 mₑ in the ab plane and 110 along c, with a harmonic mean of 170. Their density-of-states mass, with all bands and valleys, is 30.9 mₑ. At the edge's own wavevector, the next band of its spin lies 1.15 eV higher. Among the states within 0.1 eV of the edge, that vertical distance falls to about 0.69 eV.", "Holes: 17.7 mₑ in the ab plane and 1200 along c, with a harmonic mean of 26.4. Their density-of-states mass, with all bands and valleys, is 15.7 mₑ. At the edge's own wavevector, the next band of its spin lies 0.09 eV lower. Among the states within 0.1 eV of the edge, that vertical distance falls to about 0.02 eV.", "The magnetic cell is twice as large as the crystal's primitive cell. That folds the bands, so the next band can be the same one, brought from another wavevector."], "on_the_method": {"known_error": "We have no test on magnets or on bands as narrow as its electrons' and holes', whose masses depend strongly on the functional and the U, and whose real carriers often hop as small polarons."}}, "run_times": {"this_property": ["r²SCAN+U single point with band energies, 4 runs (14 atoms, 160 k-points, spin-polarised): from 13 s (bands at 51 k-points) to 51 s (bands at 320 k-points) on 16 vCPUs (AMD EPYC), summing to 1.9 min.", "BoltzTraP2, band interpolation and Boltzmann transport (14 atoms, 6 bands, 85 irreducible k-points): 5 s on 4 vCPUs (AMD EPYC).", "Together these used 31 vCPU-minutes."]}}